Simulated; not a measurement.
{"formula": "HfTiO4", "space_group": "Cmmm", "property": "point defect", "of": {"defect": "Hf vacancy"}, "method": {"name": "r²SCAN supercell at one k-point, searched from several starting structures in PBEsol, corrected for its size, and set against HSE06's band edges", "program": "VASP 6.6.1, with our DFT code for the band edges and the permittivity, and pydefect 0.10.1 for the correction"}, "notes": ["Charges from +2 to −4 were calculated, in a supercell of 78 atoms whose images lie 9.9 Å apart. There, at one mean-value k-point, away from Γ, VASP relaxed 54 defect structures with PBEsol, and then, with r²SCAN, the best at each charge that the defect held. A relaxation stops, often at its first step in the second functional, once it is predicted to gain under 4 meV more in the first or 8 meV in the second, and that gain is counted. One that runs out of steps may have up to 50 meV left. The size correction (after Kumagai and Oba) uses a static permittivity taken as 48 to over 200 by axis. In our DFT code's perturbation theory with r²SCAN a polar vibration is imaginary, at 173i cm⁻¹, so the crystal has no static permittivity of its own, and that vibration is taken as real and very soft.", "At a charge of −2 or above, the vacancy's holes can bond the anions around it in many ways. So further starting structures brought those anions together, or moved one towards the empty site. The most promising new structures, if any, were also relaxed in r²SCAN, and count where it finds them clearly lower. A still lower one isn't ruled out.", "Each charge's spin was chosen at a k-point that splits degenerate levels, and in PBEsol unless another came close there, so a higher one may be the true one. Only the nearest neighbours are listed, so longer bonds may be left out.", "The remaining notes are on the crystal's structure and ground state.", "The gap in r²SCAN is typically 20 to 30% too narrow, by our tests."], "caution": "Some of these results are doubtful; see the notes after them.", "structure": {"cell": {"a": 6.633, "b": 6.692, "c": 3.101}, "sites": [["Hf", "2a", 0, 0, 0], ["Ti", "2c", 0.5, 0, 0.5], ["O", "4h", 0.205, 0, 0.5], ["O", "4i", 0, 0.3129, 0]], "relaxed_in": "r²SCAN", "starting_structure": "a calculated one from the Alexandria database"}, "values": {"stable_charges": null, "transition_levels": null, "formation_energy_with_fermi_level_at_valence_band_top_eV": null, "formation_energy_with_fermi_level_in_mid_gap_eV": null}, "ground_state": {"method": "r²SCAN", "program": "our DFT code", "energy_above_hull_meV_per_atom": 61, "magnetic_order": "none"}, "notes_on_the_results": {"notes": ["By its imaginary polar vibration the perfect crystal would distort at 0 K, and these numbers are for the undistorted form.", "In our DFT code's perturbation theory with r²SCAN a polar vibration at Γ is imaginary, at 173i cm⁻¹, so the crystal would distort, unless zero-point motion or heat holds it. The numbers below are for its undistorted form, and may include some of that distortion's gain. Any correction for the cell's size uses a stand-in for its permittivity. So they are printed only as calculated, and, whatever is said below, none counts as a value.", "The band edges are HSE06's, by our DFT code, 3.7 eV apart. Aligned by the mean electrostatic potential, HSE06's valence-band top lies 0.66 eV below r²SCAN's, and its conduction-band bottom 0.60 eV above r²SCAN's, whose gap is 2.48 eV with the supercell's settings. These values leave out spin–orbit coupling, which hardly changes the ground state's gap. Unless it is said below, a deep level stays put while those edges move, so its depth changes by that edge's shift.", "As the Fermi level rises through the gap, the defect's charge goes from +2 to +1, then −4. (+2/+1) lies 0.31 eV above the valence-band top and 3.43 eV below the conduction-band bottom. (+1/−4) lies 1.00 eV above the valence-band top and 2.74 eV below the conduction-band bottom. It takes more than one electron at once (negative U), and there the charge 0 lies 0.09 eV higher, −1 lies 0.14 eV higher, −2 lies 0.58 eV higher and −3 lies 0.56 eV higher with its hole self-trapped (and its self-interaction taken out).", "At a charge of −4, its 6 nearest O (at first 2.06 to 2.09 Å away) move about 0.1 Å outwards. At a charge of +1, with one unpaired electron and 89% of the atoms' spin on three O, one O atom nearby moves 1.8 Å, into the empty site, and then has 2 O at 1.37 Å. At a charge of +2, one O atom nearby moves 2.1 Å, into the empty site, and then has 2 O at 1.40 to 1.44 Å, while one other O atom moves 1.4 Å, and 4 atoms have between them formed 3 O–O bonds of 1.40 to 1.46 Å.", "At a charge of −2 it can rearrange, but the best such structure that was found misses being stable by 0.58 eV where it comes nearest: one O atom nearby moves 1.2 Å, and then has 1 O at 1.46 Å.", "Formation energy: 2.35 eV with the Fermi level in mid-gap (4.53 eV at the valence-band top and −5.13 eV at the conduction-band bottom), under the conditions of growth that favour the defect most, with a chemical potential, counted from the element at 0 K, of −9.21 eV for Hf, in equilibrium with O₂ gas at 1000 K and 1 bar and solid HfO₂ from the Materials Project. Under the conditions that favour it least, it costs 5.80 eV more. Where the energy is below zero, the defect would form until it had moved the Fermi level. These energies put the crystal 61 meV per atom above its competing phases of other formulas, so it is taken as level with them, which narrows the chemical potentials' range or fixes them.", "At a charge of +1 the defect can capture an electron from the conduction-band bottom, which frees 2.65 eV. Its luminescence isn't settled, since with the atoms held the charge of 0 didn't stay on the defect, so these numbers are only for information. The atoms then move, by 10.0 amu^½ Å in mass-weighted distance, and give 2.68 eV to phonons, which is more than that, so it gives off no light. Of that relaxation, 0.20 eV is the correction for the cell's size, mostly for the ions' polarisation beyond it. The motion and its forces are only those within the cell. By the forces that set off that motion, the phonons' mean energy is 13 meV, and so the Huang–Rhys factor is 210. The two states' parabolas cross 0.00 eV up, which is the classical barrier to capture without light. Any error in HSE06's gap passes into these energies. This capture is at the level (+1/0), 1.09 eV above the valence-band top and 2.65 eV below the conduction-band bottom. That isn't among the levels above, since the state at a charge of 0 misses being stable by 0.09 eV where it comes nearest. In that state, with two unpaired electrons and 82% of the atoms' spin on two O, one O atom nearby moves 1.6 Å towards the site, and then has 1 O at 1.25 Å.", "The remaining notes are on the crystal's structure and ground state.", "Another structure of this formula, one from the Materials Project in space group P1, lies 32 meV per atom below the crystal."], "on_the_method": {"known_error": "This sort of defect wasn't checked systematically, but donors' levels deeper than 0.1 eV were 0.4 eV from measured ones on average, and anion vacancies' 0.6 eV; formation energies were 0.5 eV off for Schottky and Frenkel pairs, nearly all in halides, and a like calculation of neutral oxygen vacancies was 0.8 eV off."}}, "run_times": {"this_property": ["Our DFT code, r²SCAN single point (6 atoms, 128 k-points): 7 s on 4 vCPUs (AMD EPYC).", "Our DFT code, HSE06 single point with band energies (6 atoms, 128 k-points, bands at 1 k-point): 17 s on 16 vCPUs (AMD EPYC).", "Our DFT code, r²SCAN single point with band energies (6 atoms, 250 k-points, bands at 4 k-points): 8 s on 4 vCPUs (AMD EPYC).", "Our DFT code, r²SCAN DFPT Γ-point phonons, permittivity and Born charges with their ground state (6 atoms, 192 k-points, further k-points of its own for the field's response): 16 s on 16 vCPUs (AMD EPYC).", "pydefect, finite-size charge corrections, 54 runs: 2 to 8 s each on 4 vCPUs (AMD EPYC), summing to 3.0 min.", "Its runs, timed or not, include those on the perfect crystal, and any on an element, but not those behind its hull of competing phases."]}}